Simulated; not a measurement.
{"material": "amorphous Ti₃₁La₂₈Zr₂₄W₁₇ oxide", "family": "optical oxide films and glasses", "design": {"base": "Ti", "second": "La", "second_percent": 28, "third": "Zr", "third_percent": 24, "fourth": "W", "fourth_percent": 17}, "nominal_atomic_percent": {"La": 9.24, "O": 67.0, "Ti": 10.23, "W": 5.61, "Zr": 7.92}, "method": "One cell of this glass, which learned potentials quenched from the melt and DFT then relaxed. One cell's values scatter about the glass's. Springs kept the hot anions from pairing. So fast a quench leaves more disorder than a real glass has, and the composition may really crystallise or unmix. VASP then calculated the cells in r²SCAN+rVV10 at one k-point, without spin. A cell counts as relaxed if no force is over 0.15 eV/Å. A learned potential proposes how the ions follow a strain or a field, and directions in which it slides are pinned. That can leave one cell's modulus a fifth too high. The moduli are Voigt's averages, an upper bound. Neighbours are counted within 1.32 times the cation's usual distance to its three nearest anions, and their means are over the cations. The mean bond length averages each kind of bond's median. The formation energy is from the elements' crystals and molecules, whose runs had their own cutoff and k-meshes, with no correction. The electrons' responses are plain r²SCAN's. The spectrum is of independent electrons on a finer mesh, with the empty bands raised by HSE06's shift. Tauc's line is fitted where α is 30,000 to 200,000 per cm, and no gap is given where it ends well below the cells' lowest transitions. The index is at 633 nm, from ε∞ in a finite field, with that spectrum's dispersion.", "check_against_measurements": {"summary": "Against measurements on dense films and bulk glasses of oxides and oxynitrides, this method's mean error, and its root-mean-square error in a change, were: density 1% low and 5% (45 cases); Young's modulus 18% low and 21% (29 cases); index 1% high and 3% (34 cases); dielectric constant κ 3% low and 37% (76 cases); Tauc gap 13% low and 23% (31 cases, and 1 with no value). Over amorphous materials of all sorts, they were 1% high and 2% for 50 bond lengths, and 1% high and 13% for 53 coordination numbers. No formation energy or thermal conductivity was compared.", "properties": {"density": {"bar": "met", "least_change_taken_as_resolved": "12%"}, "Young's modulus": {"bar": "missed, with an error in a change of 21% (23% among films), against a bar of 11% and 64% for predicting no change", "least_change_taken_as_resolved": "26%"}, "refractive index": {"bar": "missed, with an error in a change of 4.1% among films, against a bar of 3.5% and 19% for predicting no change", "least_change_taken_as_resolved": "7%"}, "dielectric constant κ": {"bar": "missed, with an error in a change of 37% (45% among films), against a bar of 15% and 90% for predicting no change", "least_change_taken_as_resolved": "57%"}, "Tauc gap": {"bar": "missed, with an error in a change of 23%, against a bar of 9% and 39% for predicting no change", "least_change_taken_as_resolved": "26%"}, "mean bond length": {"bar": "missed, with an error in a change of 2.7% among films, against a bar of 2% and 22% for predicting no change", "least_change_taken_as_resolved": "4%"}, "mean coordination number": {"bar": "missed, with an error in a change of 13% (15% among films), against a bar of 10% and 69% for predicting no change", "least_change_taken_as_resolved": "17%"}}}, "atoms_in_the_cell": {"La": 10, "O": 69, "Ti": 10, "W": 6, "Zr": 8}, "density_g_per_cm3": 5.622, "youngs_modulus_gpa": 90.042, "mean_coordination": 6.176, "mean_bond_length_angstrom": 2.176, "formation_energy_ev_per_atom": -3.315, "bulk_modulus_gpa": 66.615, "shear_modulus_gpa": 35.318, "failures": [], "structure_from_the_learned_potential": {"cubic_cell_side_angstrom": 11.284, "positions_angstrom": {"La": [[11.05, 10.327, 8.955], [5.228, 2.798, 8.042], [6.246, 7.041, 5.111], [6.871, 5.117, 1.236], [1.893, 1.584, 6.161], [2.709, 4.737, 10.988], [9.373, 1.941, 6.935], [1.313, 6.694, 3.507], [10.555, 9.962, 4.812], [6.508, 2.404, 3.59]], "O": [[1.451, 8.79, 4.782], [10.679, 0.74, 3.387], [10.378, 6.951, 0.328], [8.528, 7.056, 4.39], [4.304, 8.658, 4.308], [2.932, 10.883, 5.058], [1.346, 0.355, 10.636], [4.422, 9.318, 1.029], [7.978, 5.959, 9.652], [10.305, 7.584, 9.036], [5.386, 0.146, 4.294], [3.898, 0.155, 10.8], [3.208, 9.251, 9.73], [9.849, 3.43, 8.883], [5.218, 0.508, 6.946], [3.119, 1.95, 3.874], [3.681, 9.462, 7.219], [4.812, 0.933, 1.993], [11.275, 0.207, 6.49], [1.777, 3.065, 9.44], [0.411, 3.189, 7.09], [8.702, 9.488, 9.436], [7.576, 1.39, 5.33], [8.632, 9.76, 3.218], [6.959, 10.798, 0.189], [6.836, 9.354, 5.841], [9.659, 8.862, 6.804], [0.668, 9.16, 10.777], [2.53, 10.881, 2.292], [3.753, 3.313, 6.224], [8.551, 8.72, 0.986], [8.988, 3.064, 3.273], [10.758, 4.988, 3.278], [3.217, 7.247, 6.265], [6.024, 4.468, 9.606], [10.731, 8.119, 3.042], [2.046, 6.797, 10.114], [8.834, 6.052, 2.122], [7.647, 0.812, 2.363], [7.929, 11.111, 7.326], [1.856, 5.01, 5.331], [7.474, 2.804, 7.968], [9.472, 4.418, 5.651], [11.112, 6.625, 5.567], [6.321, 9.717, 8.68], [0.354, 2.917, 4.657], [5.949, 3.155, 1.416], [4.342, 5.647, 4.612], [3.013, 0.889, 8.313], [7.48, 2.005, 10.677], [7.253, 7.321, 7.466], [6.313, 7.576, 2.534], [4.836, 7.095, 9.002], [5.478, 5.321, 6.975], [6.568, 7.662, 11.069], [1.98, 8.262, 1.41], [0.252, 4.719, 10.576], [1.269, 5.776, 1.348], [2.978, 5.417, 7.92], [9.703, 11.227, 0.698], [8.845, 4.202, 0.319], [0.05, 5.554, 7.738], [7.122, 4.834, 3.788], [4.43, 6.278, 0.913], [1.112, 8.422, 7.63], [4.013, 2.68, 10.677], [5.769, 0.908, 9.383], [0.116, 2.966, 1.615], [9.58, 0.763, 9.044]], "Ti": [[0.928, 7.469, 0.166], [9.038, 7.906, 2.668], [7.757, 9.109, 7.457], [8.912, 5.256, 4.021], [6.213, 6.097, 8.565], [2.604, 1.476, 9.986], [0.225, 4.058, 8.881], [11.266, 4.761, 5.978], [10.906, 7.444, 7.328], [6.545, 11.264, 5.909]], "W": [[3.751, 0.4, 3.371], [5.339, 7.818, 1.049], [10.691, 2.501, 3.188], [3.516, 5.12, 6.154], [3.092, 9.022, 5.511], [8.296, 10.666, 1.503]], "Zr": [[10.525, 4.991, 1.114], [8.842, 7.653, 10.388], [5.58, 1.529, 0.158], [7.743, 0.114, 9.488], [2.941, 7.614, 8.457], [4.541, 10.621, 8.793], [2.432, 10.04, 0.292], [8.061, 3.713, 9.737]]}}, "structure_relaxed_by_dft": {"cubic_cell_side_angstrom": 11.237, "positions_angstrom": {"La": [[11.035, 10.356, 8.85], [5.192, 2.701, 8.02], [6.233, 7.031, 5.056], [6.85, 5.169, 1.2], [1.888, 1.604, 6.176], [2.721, 4.668, 10.963], [9.351, 1.971, 6.85], [1.372, 6.634, 3.49], [10.541, 9.915, 4.784], [6.395, 2.478, 3.579]], "O": [[1.461, 8.712, 4.773], [10.529, 0.743, 3.426], [10.331, 6.898, 0.292], [8.514, 7.04, 4.389], [4.312, 8.619, 4.309], [2.899, 10.835, 5.088], [1.317, 0.324, 10.578], [4.366, 9.38, 1.183], [7.802, 5.981, 9.851], [10.137, 7.381, 8.916], [5.31, 0.166, 4.28], [3.849, 0.138, 10.794], [3.267, 9.118, 9.777], [9.683, 3.717, 8.655], [5.222, 0.434, 6.953], [2.955, 1.935, 3.877], [3.659, 9.38, 7.245], [4.684, 1.023, 2.008], [0.014, 0.204, 6.479], [1.755, 3.027, 9.39], [0.377, 3.142, 7.1], [8.744, 9.534, 9.356], [7.429, 1.503, 5.351], [8.587, 9.724, 3.221], [6.956, 10.752, 0.149], [6.837, 9.308, 5.796], [9.677, 8.841, 6.754], [0.663, 9.074, 10.678], [2.423, 10.822, 2.319], [3.865, 3.266, 6.105], [8.58, 8.725, 0.981], [8.885, 3.085, 3.249], [10.729, 4.897, 3.307], [3.185, 7.187, 6.238], [6.063, 4.369, 9.416], [10.71, 8.068, 3.019], [2.021, 6.692, 10.056], [8.83, 6.023, 2.131], [7.501, 0.821, 2.368], [7.988, 11.052, 7.205], [1.881, 4.906, 5.31], [7.46, 2.4, 8.141], [9.419, 4.411, 5.657], [11.07, 6.564, 5.513], [6.35, 9.687, 8.606], [0.27, 2.872, 4.716], [5.893, 3.215, 1.365], [4.283, 5.68, 4.503], [3.018, 0.841, 8.283], [7.482, 1.954, 10.723], [7.304, 7.273, 7.466], [6.327, 7.569, 2.483], [4.853, 7.023, 8.956], [5.496, 5.339, 6.842], [6.503, 7.933, 10.989], [1.965, 8.2, 1.409], [0.234, 4.63, 10.542], [1.271, 5.712, 1.346], [3.064, 5.328, 7.871], [9.667, 0.048, 0.768], [8.807, 4.132, 0.341], [0.264, 5.542, 7.658], [7.064, 4.867, 3.795], [4.46, 6.3, 0.798], [1.111, 8.37, 7.651], [4.024, 2.656, 10.57], [5.71, 0.871, 9.406], [0.101, 2.925, 1.626], [9.622, 0.88, 8.996]], "Ti": [[0.913, 7.416, 0.148], [9.013, 7.894, 2.663], [7.774, 9.104, 7.408], [8.868, 5.239, 4.023], [6.239, 6.081, 8.494], [2.584, 1.454, 9.946], [0.203, 4.078, 8.81], [0.016, 4.714, 5.906], [10.873, 7.391, 7.278], [6.505, 11.224, 5.844]], "W": [[3.656, 0.405, 3.372], [5.301, 7.891, 1.036], [10.59, 2.506, 3.198], [3.58, 5.078, 6.088], [3.094, 8.979, 5.517], [8.244, 10.667, 1.506]], "Zr": [[10.486, 4.941, 1.113], [8.782, 7.697, 10.343], [5.573, 1.495, 0.197], [7.743, 0.243, 9.365], [2.926, 7.519, 8.434], [4.539, 10.516, 8.813], [2.393, 9.989, 0.313], [8.028, 3.65, 9.736]]}}, "run_times": ["melt and quench on the learned potential PET-MAD-S 1.6 (with VASP's single points, to correct its pressure), 6 runs (97 to 103 atoms): 8,661 to 14,558 s each on 4 vCPUs (AMD EPYC).", "r²SCAN+rVV10 relaxation in VASP, 6 runs (97 to 103 atoms): 1,159 to 3,243 s each on 16 vCPUs (AMD EPYC, Intel Xeon).", "r²SCAN response to a field in VASP, 4 runs (97 to 103 atoms): 2,450 to 4,901 s each on 16 vCPUs (AMD EPYC, Intel Xeon).", "r²SCAN+rVV10 force constants in VASP, 4 runs (97 to 103 atoms): 882 to 1,284 s each on 16 vCPUs (AMD EPYC, Intel Xeon).", "r²SCAN+rVV10 elastic constants in VASP, 6 runs (97 to 103 atoms): 1,827 to 2,623 s each on 16 vCPUs (AMD EPYC).", "HSE06 levels in VASP, 4 runs (97 to 103 atoms): 496 to 662 s each on 16 vCPUs (AMD EPYC).", "r²SCAN optical spectrum in VASP, 4 runs (97 to 103 atoms): 903 to 1,698 s each on 16 vCPUs (AMD EPYC, Intel Xeon)."]}